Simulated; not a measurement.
{"series": "A molecule breaks one of a surface atom's bonds (the etchant: H₂O; the proton's relay: NH₃; the surface: amorphous SiO₂ with 4.1 OH per nm²; the site: 1; the atom's end groups at first: (OH); the kind of bond: one to the solid; the earlier steps' gas: H₂O)", "what_changes": "the number of earlier steps on that atom", "about": "These values are gathered from the members' own records, and the series may have further members that aren't given here. A pair of members is compared in the methods that have both. The methods disagree on it if two put it in opposite orders, each by more than any stated margin, and it's otherwise too close to tell if one is within that margin. Signs are counted likewise. A percentage is null where the mean size is within the margin. Agreement between methods doesn't show that they're right.", "quantities": [{"quantity": "the barrier from the lowest earlier minimum on the surface to the saddle, in eV", "methods_and_checks": ["Plane-wave PAW DFT on slabs in VASP 6.6.1, with no zero-point terms. A learned potential proposed the structures, r²SCAN+rVV10 converged them, and any other method is a single point on those. Where 17 saddles from the same search were set against experiments, mostly for small molecules on silicon and metals, r²SCAN+rVV10's energy from the gas was off by 0.38 eV on average (70% of their mean size), and too low in 16. Against seven measured activation energies of eliminations from silanes, halodisilanes and germanes in the gas, r²SCAN+rVV10 with zero-point terms was off by 0.18 eV on average (8%), and missed our mark on the changes between like reactions (0.28 eV off, or about 100% of their mean size). On those molecules ωB97M-V (7%) and CCSD(T) (5%) met our marks. The highest step of one atom's removal didn't predict the measured activation energies of eight whole etches of Si and SiO₂, and missed our mark. Three of those, all by halogens or their atoms, had a stage for which no path to a stable product was found, and the other five were off by 0.8 eV on average (about 80%). These checks, and any counts of repeated searches, are from calculations in our DFT code, another code. The quickest 26 of 28 steps that were searched afresh in both codes had the same sort of outcome, though in one a search found only a part of the path. Their r²SCAN+rVV10 barriers and other energies differed by a mean 0.018 eV (under 2%), and by at most 0.05 eV but for two reaction energies (0.13 and 0.28 eV), whose searches probably found different products. The other 2 weren't compared. RPBE has no dispersion term, so can put a state that dispersion binds, as it does a large adsorbed molecule, far too high. The methods' agreement is therefore also counted without it. A value “on a cluster” is a hybrid's on the slab, corrected to the named method on a cluster that is cut from it, and so isn't independent of that hybrid's."], "members": [{"member": "0, (*O)₃Si(OH), bond to *O (a back bond)", "note": "Only a part of the step has a saddle."}, {"member": "1, (*O)₂Si(OH)₂, bond to *O (a back bond)", "note": "Its own record lists a doubt.", "r²SCAN+rVV10": 1.11, "CCSD(T) on a cluster": 1.3, "HSE06-D3(BJ)": 1.23, "rev-vdW-DF2": 1.08, "RPBE": 1.25, "ωB97M-V on a cluster": 1.2}, {"member": "2, (*O)Si(OH)₃, bond to *O (a back bond)", "note": "Its own record lists a doubt. The path's start lies 0.60 eV above the adsorbed complex. No path up to it was converged, so a higher saddle may lie there.", "r²SCAN+rVV10": 1.05, "HSE06-D3(BJ)": 1.17, "rev-vdW-DF2": 1.04, "RPBE": 1.35}], "agreement": {"margin": 0.03, "all methods but CCSD(T) on a cluster and RPBE and ωB97M-V on a cluster": {"on_each_member's_sign": {"agree": 2, "disagree": 0}, "on_each_pair's_order": {"agree": 1, "disagree": 0}}, "all methods": {"on_each_member's_sign": {"agree": 2, "disagree": 0}, "on_each_pair's_order": {"agree": 0, "disagree": 1}}, "HSE06-D3(BJ) against r²SCAN+rVV10": {"on_each_member's_sign": {"agree": 2, "disagree": 0}, "on_each_pair's_order": {"agree": 1, "disagree": 0}, "mean_difference": 0.12, "mean_absolute_difference_as_percent_of_the_mean_size": 11.1, "mean_absolute_difference_in_changes_between_members_as_percent_of_their_mean_size": 0.0}, "rev-vdW-DF2 against r²SCAN+rVV10": {"on_each_member's_sign": {"agree": 2, "disagree": 0}, "on_each_pair's_order": {"agree": 1, "disagree": 0}, "mean_difference": -0.02, "mean_absolute_difference_as_percent_of_the_mean_size": 1.9, "mean_absolute_difference_in_changes_between_members_as_percent_of_their_mean_size": 33.3}, "RPBE against r²SCAN+rVV10": {"on_each_member's_sign": {"agree": 2, "disagree": 0}, "on_each_pair's_order": {"agree": 0, "disagree": 1}, "mean_difference": 0.22, "mean_absolute_difference_as_percent_of_the_mean_size": 20.4, "mean_absolute_difference_in_changes_between_members_as_percent_of_their_mean_size": 266.7}}}, {"quantity": "the largest rise on the whole way from the reactants to the products, any desorption included, in eV", "methods_and_checks": ["Plane-wave PAW DFT on slabs in VASP 6.6.1, with no zero-point terms. A learned potential proposed the structures, r²SCAN+rVV10 converged them, and any other method is a single point on those. Where 17 saddles from the same search were set against experiments, mostly for small molecules on silicon and metals, r²SCAN+rVV10's energy from the gas was off by 0.38 eV on average (70% of their mean size), and too low in 16. Against seven measured activation energies of eliminations from silanes, halodisilanes and germanes in the gas, r²SCAN+rVV10 with zero-point terms was off by 0.18 eV on average (8%), and missed our mark on the changes between like reactions (0.28 eV off, or about 100% of their mean size). On those molecules ωB97M-V (7%) and CCSD(T) (5%) met our marks. The highest step of one atom's removal didn't predict the measured activation energies of eight whole etches of Si and SiO₂, and missed our mark. Three of those, all by halogens or their atoms, had a stage for which no path to a stable product was found, and the other five were off by 0.8 eV on average (about 80%). These checks, and any counts of repeated searches, are from calculations in our DFT code, another code. The quickest 26 of 28 steps that were searched afresh in both codes had the same sort of outcome, though in one a search found only a part of the path. Their r²SCAN+rVV10 barriers and other energies differed by a mean 0.018 eV (under 2%), and by at most 0.05 eV but for two reaction energies (0.13 and 0.28 eV), whose searches probably found different products. The other 2 weren't compared. RPBE has no dispersion term, so can put a state that dispersion binds, as it does a large adsorbed molecule, far too high. The methods' agreement is therefore also counted without it. A value “on a cluster” is a hybrid's on the slab, corrected to the named method on a cluster that is cut from it, and so isn't independent of that hybrid's."], "members": [{"member": "0, (*O)₃Si(OH), bond to *O (a back bond)", "note": "Its own record lists a doubt. It includes the relay's own desorption. In r²SCAN+rVV10 its surface after the step lies 1.40 eV above the lowest product found, so a better way to the gas may need up to that much less.", "r²SCAN+rVV10": 1.69, "CCSD(T) on a cluster": 1.74, "HSE06-D3(BJ)": 1.79, "rev-vdW-DF2": 1.75, "RPBE": 1.65, "ωB97M-V on a cluster": 1.72}, {"member": "1, (*O)₂Si(OH)₂, bond to *O (a back bond)", "note": "Its own record lists a doubt. It includes the relay's own desorption. In r²SCAN+rVV10 its surface after the step lies 0.26 eV above the lowest product found, so a better way to the gas may need up to that much less.", "r²SCAN+rVV10": 1.38, "CCSD(T) on a cluster": 1.39, "HSE06-D3(BJ)": 1.43, "rev-vdW-DF2": 1.35, "RPBE": 1.25, "ωB97M-V on a cluster": 1.36}, {"member": "2, (*O)Si(OH)₃, bond to *O (a back bond)", "note": "Its own record lists a doubt. It includes the relay's own desorption.", "r²SCAN+rVV10": 2.43, "HSE06-D3(BJ)": 2.39, "rev-vdW-DF2": 2.27, "RPBE": 1.35}], "agreement": {"margin": 0.03, "all methods but CCSD(T) on a cluster and RPBE and ωB97M-V on a cluster": {"on_each_member's_sign": {"agree": 3, "disagree": 0}, "on_each_pair's_order": {"agree": 3, "disagree": 0}}, "all methods": {"on_each_member's_sign": {"agree": 3, "disagree": 0}, "on_each_pair's_order": {"agree": 2, "disagree": 1}}, "HSE06-D3(BJ) against r²SCAN+rVV10": {"on_each_member's_sign": {"agree": 3, "disagree": 0}, "on_each_pair's_order": {"agree": 3, "disagree": 0}, "mean_difference": 0.0367, "mean_absolute_difference_as_percent_of_the_mean_size": 3.5, "mean_absolute_difference_in_changes_between_members_as_percent_of_their_mean_size": 13.3}, "rev-vdW-DF2 against r²SCAN+rVV10": {"on_each_member's_sign": {"agree": 3, "disagree": 0}, "on_each_pair's_order": {"agree": 3, "disagree": 0}, "mean_difference": -0.0433, "mean_absolute_difference_as_percent_of_the_mean_size": 4.5, "mean_absolute_difference_in_changes_between_members_as_percent_of_their_mean_size": 21.0}, "RPBE against r²SCAN+rVV10": {"on_each_member's_sign": {"agree": 3, "disagree": 0}, "on_each_pair's_order": {"agree": 2, "disagree": 1}, "mean_difference": -0.417, "mean_absolute_difference_as_percent_of_the_mean_size": 22.7, "mean_absolute_difference_in_changes_between_members_as_percent_of_their_mean_size": 99.0}, "CCSD(T) on a cluster against r²SCAN+rVV10": {"on_each_member's_sign": {"agree": 2, "disagree": 0}, "on_each_pair's_order": {"agree": 1, "disagree": 0}, "mean_difference": 0.03, "mean_absolute_difference_as_percent_of_the_mean_size": 2.0, "mean_absolute_difference_in_changes_between_members_as_percent_of_their_mean_size": 12.9}, "ωB97M-V on a cluster against r²SCAN+rVV10": {"on_each_member's_sign": {"agree": 2, "disagree": 0}, "on_each_pair's_order": {"agree": 1, "disagree": 0}, "mean_difference": 0.005, "mean_absolute_difference_as_percent_of_the_mean_size": 1.6, "mean_absolute_difference_in_changes_between_members_as_percent_of_their_mean_size": 16.1}}}, {"quantity": "the saddle's energy from the gas, in eV", "methods_and_checks": ["Plane-wave PAW DFT on slabs in VASP 6.6.1, with no zero-point terms. A learned potential proposed the structures, r²SCAN+rVV10 converged them, and any other method is a single point on those. Where 17 saddles from the same search were set against experiments, mostly for small molecules on silicon and metals, r²SCAN+rVV10's energy from the gas was off by 0.38 eV on average (70% of their mean size), and too low in 16. Against seven measured activation energies of eliminations from silanes, halodisilanes and germanes in the gas, r²SCAN+rVV10 with zero-point terms was off by 0.18 eV on average (8%), and missed our mark on the changes between like reactions (0.28 eV off, or about 100% of their mean size). On those molecules ωB97M-V (7%) and CCSD(T) (5%) met our marks. The highest step of one atom's removal didn't predict the measured activation energies of eight whole etches of Si and SiO₂, and missed our mark. Three of those, all by halogens or their atoms, had a stage for which no path to a stable product was found, and the other five were off by 0.8 eV on average (about 80%). These checks, and any counts of repeated searches, are from calculations in our DFT code, another code. The quickest 26 of 28 steps that were searched afresh in both codes had the same sort of outcome, though in one a search found only a part of the path. Their r²SCAN+rVV10 barriers and other energies differed by a mean 0.018 eV (under 2%), and by at most 0.05 eV but for two reaction energies (0.13 and 0.28 eV), whose searches probably found different products. The other 2 weren't compared. RPBE has no dispersion term, so can put a state that dispersion binds, as it does a large adsorbed molecule, far too high. The methods' agreement is therefore also counted without it. A value “on a cluster” is a hybrid's on the slab, corrected to the named method on a cluster that is cut from it, and so isn't independent of that hybrid's."], "members": [{"member": "0, (*O)₃Si(OH), bond to *O (a back bond)", "note": "Only a part of the step has a saddle."}, {"member": "1, (*O)₂Si(OH)₂, bond to *O (a back bond)", "note": "Its own record lists a doubt.", "r²SCAN+rVV10": -0.53, "CCSD(T) on a cluster": -0.22, "HSE06-D3(BJ)": -0.36, "rev-vdW-DF2": -0.48, "RPBE": 0.61, "ωB97M-V on a cluster": -0.33}, {"member": "2, (*O)Si(OH)₃, bond to *O (a back bond)", "note": "Its own record lists a doubt.", "r²SCAN+rVV10": -0.49, "HSE06-D3(BJ)": -0.29, "rev-vdW-DF2": -0.44, "RPBE": 0.59}], "agreement": {"margin": 0.03, "all methods but CCSD(T) on a cluster and RPBE and ωB97M-V on a cluster": {"on_each_member's_sign": {"agree": 2, "disagree": 0}, "on_each_pair's_order": {"agree": 1, "disagree": 0}}, "all methods": {"on_each_member's_sign": {"agree": 0, "disagree": 2}, "on_each_pair's_order": {"agree": 0, "disagree": 0, "too_close_to_tell": 1}}, "HSE06-D3(BJ) against r²SCAN+rVV10": {"on_each_member's_sign": {"agree": 2, "disagree": 0}, "on_each_pair's_order": {"agree": 1, "disagree": 0}, "mean_difference": 0.185, "mean_absolute_difference_as_percent_of_the_mean_size": 36.3, "mean_absolute_difference_in_changes_between_members_as_percent_of_their_mean_size": 75.0}, "rev-vdW-DF2 against r²SCAN+rVV10": {"on_each_member's_sign": {"agree": 2, "disagree": 0}, "on_each_pair's_order": {"agree": 1, "disagree": 0}, "mean_difference": 0.05, "mean_absolute_difference_as_percent_of_the_mean_size": 9.8, "mean_absolute_difference_in_changes_between_members_as_percent_of_their_mean_size": 0.0}, "RPBE against r²SCAN+rVV10": {"on_each_member's_sign": {"agree": 0, "disagree": 2}, "on_each_pair's_order": {"agree": 0, "disagree": 0, "too_close_to_tell": 1}, "mean_difference": 1.11, "mean_absolute_difference_as_percent_of_the_mean_size": 217.6, "mean_absolute_difference_in_changes_between_members_as_percent_of_their_mean_size": 150.0}}}, {"quantity": "the adsorption energy, in eV", "methods_and_checks": ["Plane-wave PAW DFT on slabs in VASP 6.6.1, with no zero-point terms. A learned potential proposed the structures, r²SCAN+rVV10 converged them, and any other method is a single point on those. Where 17 saddles from the same search were set against experiments, mostly for small molecules on silicon and metals, r²SCAN+rVV10's energy from the gas was off by 0.38 eV on average (70% of their mean size), and too low in 16. Against seven measured activation energies of eliminations from silanes, halodisilanes and germanes in the gas, r²SCAN+rVV10 with zero-point terms was off by 0.18 eV on average (8%), and missed our mark on the changes between like reactions (0.28 eV off, or about 100% of their mean size). On those molecules ωB97M-V (7%) and CCSD(T) (5%) met our marks. The highest step of one atom's removal didn't predict the measured activation energies of eight whole etches of Si and SiO₂, and missed our mark. Three of those, all by halogens or their atoms, had a stage for which no path to a stable product was found, and the other five were off by 0.8 eV on average (about 80%). These checks, and any counts of repeated searches, are from calculations in our DFT code, another code. The quickest 26 of 28 steps that were searched afresh in both codes had the same sort of outcome, though in one a search found only a part of the path. Their r²SCAN+rVV10 barriers and other energies differed by a mean 0.018 eV (under 2%), and by at most 0.05 eV but for two reaction energies (0.13 and 0.28 eV), whose searches probably found different products. The other 2 weren't compared. RPBE has no dispersion term, so can put a state that dispersion binds, as it does a large adsorbed molecule, far too high. The methods' agreement is therefore also counted without it. A value “on a cluster” is a hybrid's on the slab, corrected to the named method on a cluster that is cut from it, and so isn't independent of that hybrid's."], "members": [{"member": "0, (*O)₃Si(OH), bond to *O (a back bond)", "note": "Its own record lists a doubt.", "r²SCAN+rVV10": -1.59, "CCSD(T) on a cluster": -1.48, "HSE06-D3(BJ)": -1.57, "rev-vdW-DF2": -1.57, "RPBE": -0.97, "ωB97M-V on a cluster": -1.5}, {"member": "1, (*O)₂Si(OH)₂, bond to *O (a back bond)", "note": "Its own record lists a doubt.", "r²SCAN+rVV10": -1.63, "CCSD(T) on a cluster": -1.51, "HSE06-D3(BJ)": -1.59, "rev-vdW-DF2": -1.57, "RPBE": -0.64, "ωB97M-V on a cluster": -1.53}, {"member": "2, (*O)Si(OH)₃, bond to *O (a back bond)", "note": "Its own record lists a doubt.", "r²SCAN+rVV10": -1.54, "CCSD(T) on a cluster": -1.34, "HSE06-D3(BJ)": -1.46, "rev-vdW-DF2": -1.49, "RPBE": -0.76, "ωB97M-V on a cluster": -1.37}], "agreement": {"margin": 0.03, "all methods but CCSD(T) on a cluster and RPBE and ωB97M-V on a cluster": {"on_each_member's_sign": {"agree": 3, "disagree": 0}, "on_each_pair's_order": {"agree": 2, "disagree": 0, "too_close_to_tell": 1}}, "all methods": {"on_each_member's_sign": {"agree": 3, "disagree": 0}, "on_each_pair's_order": {"agree": 1, "disagree": 2}}, "HSE06-D3(BJ) against r²SCAN+rVV10": {"on_each_member's_sign": {"agree": 3, "disagree": 0}, "on_each_pair's_order": {"agree": 2, "disagree": 0, "too_close_to_tell": 1}, "mean_difference": 0.0467, "mean_absolute_difference_as_percent_of_the_mean_size": 2.9, "mean_absolute_difference_in_changes_between_members_as_percent_of_their_mean_size": 66.7}, "rev-vdW-DF2 against r²SCAN+rVV10": {"on_each_member's_sign": {"agree": 3, "disagree": 0}, "on_each_pair's_order": {"agree": 2, "disagree": 0, "too_close_to_tell": 1}, "mean_difference": 0.0433, "mean_absolute_difference_as_percent_of_the_mean_size": 2.7, "mean_absolute_difference_in_changes_between_members_as_percent_of_their_mean_size": 44.4}, "CCSD(T) on a cluster against r²SCAN+rVV10": {"on_each_member's_sign": {"agree": 3, "disagree": 0}, "on_each_pair's_order": {"agree": 2, "disagree": 0, "too_close_to_tell": 1}, "mean_difference": 0.143, "mean_absolute_difference_as_percent_of_the_mean_size": 9.0, "mean_absolute_difference_in_changes_between_members_as_percent_of_their_mean_size": 100.0}, "RPBE against r²SCAN+rVV10": {"on_each_member's_sign": {"agree": 3, "disagree": 0}, "on_each_pair's_order": {"agree": 1, "disagree": 2}, "mean_difference": 0.797, "mean_absolute_difference_as_percent_of_the_mean_size": 50.2, "mean_absolute_difference_in_changes_between_members_as_percent_of_their_mean_size": 411.1}, "ωB97M-V on a cluster against r²SCAN+rVV10": {"on_each_member's_sign": {"agree": 3, "disagree": 0}, "on_each_pair's_order": {"agree": 2, "disagree": 0, "too_close_to_tell": 1}, "mean_difference": 0.12, "mean_absolute_difference_as_percent_of_the_mean_size": 7.6, "mean_absolute_difference_in_changes_between_members_as_percent_of_their_mean_size": 88.9}}}, {"quantity": "the reaction energy, in eV", "methods_and_checks": ["Plane-wave PAW DFT on slabs in VASP 6.6.1, with no zero-point terms. A learned potential proposed the structures, r²SCAN+rVV10 converged them, and any other method is a single point on those. Where 17 saddles from the same search were set against experiments, mostly for small molecules on silicon and metals, r²SCAN+rVV10's energy from the gas was off by 0.38 eV on average (70% of their mean size), and too low in 16. Against seven measured activation energies of eliminations from silanes, halodisilanes and germanes in the gas, r²SCAN+rVV10 with zero-point terms was off by 0.18 eV on average (8%), and missed our mark on the changes between like reactions (0.28 eV off, or about 100% of their mean size). On those molecules ωB97M-V (7%) and CCSD(T) (5%) met our marks. The highest step of one atom's removal didn't predict the measured activation energies of eight whole etches of Si and SiO₂, and missed our mark. Three of those, all by halogens or their atoms, had a stage for which no path to a stable product was found, and the other five were off by 0.8 eV on average (about 80%). These checks, and any counts of repeated searches, are from calculations in our DFT code, another code. The quickest 26 of 28 steps that were searched afresh in both codes had the same sort of outcome, though in one a search found only a part of the path. Their r²SCAN+rVV10 barriers and other energies differed by a mean 0.018 eV (under 2%), and by at most 0.05 eV but for two reaction energies (0.13 and 0.28 eV), whose searches probably found different products. The other 2 weren't compared. RPBE has no dispersion term, so can put a state that dispersion binds, as it does a large adsorbed molecule, far too high. The methods' agreement is therefore also counted without it. A value “on a cluster” is a hybrid's on the slab, corrected to the named method on a cluster that is cut from it, and so isn't independent of that hybrid's."], "members": [{"member": "0, (*O)₃Si(OH), bond to *O (a back bond)", "note": "Its own record lists a doubt. It's to the lowest product found, which is at another bond or site than the path. The path's own is +0.11 eV in r²SCAN+rVV10.", "r²SCAN+rVV10": -1.29, "HSE06-D3(BJ)": -1.27, "rev-vdW-DF2": -1.22, "RPBE": -1.04}, {"member": "1, (*O)₂Si(OH)₂, bond to *O (a back bond)", "note": "Its own record lists a doubt. It's to the lowest product found, which is at another bond or site than the path. The path's own is -0.25 eV in r²SCAN+rVV10. r²SCAN+rVV10 chose that product, and in RPBE the record's other one is lower. ", "r²SCAN+rVV10": -0.51, "HSE06-D3(BJ)": -0.42, "rev-vdW-DF2": -0.42}, {"member": "2, (*O)Si(OH)₃, bond to *O (a back bond)", "note": "Its own record lists a doubt. It's to the lowest product found. The path's own is +0.89 eV in r²SCAN+rVV10.", "r²SCAN+rVV10": 0.76, "HSE06-D3(BJ)": 0.8, "rev-vdW-DF2": 0.65, "RPBE": -0.31}]}]}